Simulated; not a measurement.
{"formula": "Ca6Ir7Al16", "space_group": "Fm-3m", "property": "Mössbauer parameters", "of": {"nucleus": "193Ir"}, "method": {"name": "r²SCAN", "program": "dft", "known_error": "These runs use's own PAW data, which differ from the ground state's."}, "notes": ["Spin–orbit coupling is left out, which can move the gradients at and beside Ir. In our tests it moved some heavy elements' by next to nothing, and Bi's in Bi₂Se₃ by over half."], "caution": "Some of these results are doubtful; see the notes after them.", "structure": {"cell": {"a": 12.605}, "sites": [["Ca", "24e", 0.2928, 0, 0], ["Ir", "4a", 0, 0, 0], ["Ir", "24d", 0, 0.25, 0.25], ["Al", "32f", 0.1196, 0.1196, 0.1196], ["Al", "32f", 0.3265, 0.3265, 0.3265]], "relaxed_in": "r²SCAN", "starting_structure": "a guess, made by putting other elements into another crystal's structure, and relaxing or resizing it with learned potentials"}, "values": {"sites": {"Ir1": {"isomer_shift_mm_per_s": 0.41, "quadrupole_splitting_mm_per_s": 0}, "Ir2": {"isomer_shift_mm_per_s": 0.66, "quadrupole_splitting_mm_per_s": -2.43, "Vzz_1e21_V_per_m2": -15.0, "asymmetry": 0.57, "Vzz_axis": "along ⟨100⟩"}}, "mean_isomer_shift_mm_per_s": 0.63}, "ground_state": {"method": "r²SCAN", "program": "dft", "energy_above_hull_meV_per_atom": 0, "magnetic_order": "none"}, "notes_on_the_results": {"notes": ["The parameters are for atoms at rest. Velocities are for the γ ray of 73 keV. The splitting has the sign of eQVzz, for the ground level's tabulated quadrupole moment Q of +751 mb (Stone, IAEA, INDC(NDS)-0833, 2021). A site's number counts its element's sites in the structure's order.", "At Ir2, a coarser mesh of k-points changes the quadrupole splitting by 0.16 mm/s.", "By Löwdin's projections in the DFT code, Ir1's d orbitals hold 8.25 electrons; Ir2's d orbitals hold 8.20 electrons, and dxy + dx²−y² − (dxz + dyz)/2 − dz² is +0.07, with z along the axis of Vzz. These counts move charge from anions to cations, so they compare only between sites with like neighbours, and to about 0.03 electron. A positive imbalance makes Vzz more positive, but uneven p orbitals, which aren't counted, often outweigh it.", "The isomer shift is against Ir metal, from the density at the nucleus by a straight line that is fitted to the measured shifts of 7 sites. So few sites make the known error itself unsure, and five of them are complex ions, which we calculated in salts of our own choice.", "The remaining notes are on the crystal's structure and ground state.", "Spin–orbit coupling takes the ground state's density of states at the Fermi level from 0.27 to 0.36 per eV per atom."]}, "run_times": {"this_property": ["r²SCAN single point with electric field gradients (29 atoms, 6×6×6 k-mesh): 33 s on 4 vCPUs (Intel Xeon).", "r²SCAN single point with electric field gradients on a coarser k-mesh as a check (29 atoms, 5×5×5 k-mesh): 15 s on 4 vCPUs (Intel Xeon).", "r²SCAN single point (29 atoms, 6×6×6 k-mesh): 10 s on 16 vCPUs (AMD EPYC).", "Together these used 5.9 vCPU-minutes."]}}